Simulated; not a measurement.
{"formula": "Mg3Pt2Cu", "space_group": "Cmmm", "property": "relaxed structure and formation energy", "method": {"name": "r²SCAN", "program": "our DFT code", "known_error": "On alloys and other crystals with few anions or none in our tests, it missed measured formation enthalpies by 0.05 eV per atom and volumes by 1.5% on average. Its competing phases and elements may have used any of our builds. Put on one zero, their energies agreed within 0.13 meV per atom in nine of ten, but about one magnetic run in fifty ended in another state."}, "notes": ["A learned potential took the relaxation's first steps, and DFT finished it. No distortion of lower symmetry was looked for, except any that an order of spins or orbitals brings, so the crystal may be unstable against one.", "The values with spin–orbit coupling rest on a further run, with no atom moved. All the others leave it out. In our tests on six compounds, our DFT code and VASP differed by 0.01 eV per atom on average in the coupling's effect on the formation energy.", "The hull is built from a list of measured and predicted phases of these elements, in the same method. Most of those were relaxed by a learned potential and then loosely by DFT, which in a few left the potential's cell as it was.", "In our tests the cohesive energies of 22 transition metals missed by 0.4 eV per atom on average, and a compound carries its elements' errors in proportion.", "The states at the Fermi level are averaged over about 0.1 eV.", "A label such as Mg1 counts that element's sites, in the structure's order.", "The formation energy is relative to hcp Mg, fcc Pt and fcc Cu.", "Our list of phases has no other structure of this formula, so none was compared."], "values": {"formation_energy_eV_per_atom": -0.627, "energy_above_hull_meV_per_atom": 57, "cohesive_energy_eV_per_atom": 4.02, "band_gap_eV": 0.0, "states_at_fermi_level_per_eV_per_atom": 0.31, "unenhanced_sommerfeld_coefficient_mJ_per_K2_per_mol_of_atoms": 0.72, "density_g_per_cm3": 9.45, "volume_Å3_per_atom": 15.42, "magnetic_order": "none", "formation_energy_with_spin_orbit_eV_per_atom": -0.597, "band_gap_with_spin_orbit_eV": 0.0, "states_at_fermi_level_with_spin_orbit_per_eV_per_atom": 0.31, "dimensions_of_bonding": 3, "is_polar": false, "nearest_neighbours_Å": {"Mg–Pt": 2.69, "Mg–Cu": 2.72}, "neighbours": {"Mg1": "4 Pt at 2.69 Å, 4 Cu at 2.72 Å and 4 Mg at 3.03 Å", "Mg2": "6 Pt (4 at 2.72 and 2 at 2.74 Å), 2 Cu at 2.75 Å and 4 Mg (2 at 2.98 and 2 at 3.03 Å)", "Pt": "8 Mg (2 at 2.69, 4 at 2.72 and 2 at 2.74 Å), 2 Cu at 2.98 Å and 2 Pt at 3.08 Å", "Cu": "8 Mg (4 at 2.72 and 4 at 2.75 Å) and 4 Pt at 2.98 Å"}, "shortest_distances_of_other_pairs_Å": {"Cu–Cu": 3.39}, "lowest_mixture_of_other_formulas": [{"formula": "Mg3Pt2", "space_group": "C2/c", "share_of_atoms": 0.556, "formation_energy_eV_per_atom": -0.82, "structure_is_from": "our own calculations"}, {"formula": "Mg2PtCu3", "space_group": "R-3m", "share_of_atoms": 0.333, "formation_energy_eV_per_atom": -0.379, "structure_is_by_analogy": true}, {"formula": "MgPt", "space_group": "P4/mmm", "share_of_atoms": 0.111, "formation_energy_eV_per_atom": -0.912, "structure_is_by_analogy": true}], "energy_above_that_mixture_meV_per_atom": 57}, "structure": {"cell": {"a": 4.258, "b": 12.809, "c": 3.392}, "sites": [["Mg", "2a", 0, 0, 0], ["Mg", "4i", 0, 0.3314, 0], ["Pt", "4j", 0, 0.1629, 0.5], ["Cu", "2c", 0.5, 0, 0.5]], "relaxed_in": "r²SCAN", "before_relaxation": {"source": "a calculated one from the Alexandria database", "space_group": "Cmmm", "cell": {"a": 4.258, "b": 12.761, "c": 3.504}, "sites": [["Mg", "2a", 0, 0, 0], ["Mg", "4i", 0, 0.3313, 0], ["Pt", "4j", 0, 0.1627, 0.5], ["Cu", "2c", 0.5, 0, 0.5]]}}, "notes_on_the_results": {"notes": ["No lower state came from starting with parallel spins."]}, "run_times": {"relaxation_and_ground_state": ["The learned potential PET-MAD, first guess at the structure, which DFT may not use (6 atoms): 10 s on 4 vCPUs (AMD EPYC).", "Our DFT code, r²SCAN single point, 5 runs (6 atoms): from 9 s (336 k-points, light settings) to 18 s (972 k-points) on 4 vCPUs (AMD EPYC), summing to 64 s.", "Our DFT code, r²SCAN relaxation (6 atoms, 378 k-points, 6 steps): 22 s on 4 vCPUs (AMD EPYC).", "Our DFT code, r²SCAN relaxation (6 atoms, 972 k-points, 5 steps): 10 s on 16 vCPUs (AMD EPYC).", "Our DFT code, r²SCAN single point with band energies (6 atoms, 432 k-points, bands at 375 k-points): 8 s on 16 vCPUs (AMD EPYC).", "Our DFT code, r²SCAN single point with density of states (6 atoms, 256 k-points, 2,048-point k-mesh for the density of states): 15 s on 4 vCPUs (AMD EPYC).", "Our DFT code, r²SCAN+SOC single point with density of states (6 atoms, 256 k-points, 2,048-point k-mesh for the density of states): 22 s on 16 vCPUs (AMD EPYC).", "Together these used 18 vCPU-minutes."]}}